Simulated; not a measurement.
{"formula": "Cr4GeSe8", "space_group": "R-3m", "property": "magnetic moments under pressure", "method": {"name": "r²SCAN, from cells of slightly less and more volume with the shape and atoms relaxed, at 0 K", "program": "dft", "known_error": "In our tests of r²SCAN on three strongly magnetic metals, the net moment's fall with pressure was within 12% of the measured one in two of them, but three times too small in YFe₂, and in 29 crystals whose d ln m/d ln V was 1 or more, another meta-GGA found no magnetic order in half, and typically differed by a factor of two in the rest."}, "notes": ["The remaining notes are on the crystal's structure and ground state.", "Without a U, r²SCAN can turn an insulating sulfide or selenide with moments into a metal, as r²SCAN did GaV₄S₈ in our tests, though most such metals had no gap in HSE06 either.", "r²SCAN can give a metal moments that are too large, or that the real one lacks, and can choose the wrong order."], "caution": "The crystal's structure or ground state is in some doubt; see the notes after the results.", "structure": {"cell": {"a": 7.177, "c": 19.221}, "sites": [["Cr", "3a", 0, 0, 0], ["Cr", "9e", 0.5, 0, 0], ["Ge", "3b", 0, 0, 0.5], ["Se", "6c", 0, 0, 0.2583], ["Se", "18h", 0.1656, 0.8344, 0.5916]], "relaxed_in": "r²SCAN", "starting_structure": "a calculated one from the Alexandria database"}, "values": {"log_moment_slope_with_log_volume": 0.33, "hydrostatic_bulk_modulus_GPa": 41.2}, "ground_state": {"method": "r²SCAN", "program": "dft", "energy_above_hull_meV_per_atom": 88, "magnetic_order": "ferromagnetic", "kind_of_order_is_decided_in_this_method": false}, "notes_on_the_results": {"notes": ["With 2% less and more volume (steps of 0.02 in ln V), and the shape and atoms relaxed, in the same magnetic order, the pressure changes by +0.87 and −0.78 GPa, which is a bulk modulus of 41.2 GPa. Each 1% of volume changes a by 0.19% and c by 0.63%.", "The integral of the spin density's size, which is 1.14 μB per atom, changes by −0.68% when squeezed and by +0.62% when stretched, so d ln m/d ln V is 0.33. The net moment changes by −0.002 and +0.016 μB per formula unit.", "The remaining notes are on the crystal's structure and ground state.", "Another structure of this formula, one built by analogy with a form of GeV₄Se₈, in space group F-43m, lies 73 meV per atom below the crystal.", "The magnetic order is undecided, since the lowest states are too close to rank with confidence."]}, "run_times": {"this_property": ["r²SCAN relaxation in a fixed cell, 7 runs (13 atoms, 7×7×7 k-mesh, spin-polarised): from 25 s (2 steps) to 39 s (4 steps) on 16 vCPUs (AMD EPYC), summing to 3.5 min."]}}